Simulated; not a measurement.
{"material": "amorphous Mo₇₇Fe₂₃", "nominal_atomic_percent": {"Fe": 23.0, "Mo": 77.0}, "how_its_cells_were_made": "The learned potential PET-OMat-S 1.0 cooled 6 melts of about 100 atoms (starting temperature 2100 to 2200 K) at 16 to 150 K/ps, with its pressure corrected to DFT's, to 45% of their starting temperature, and then to 300 K in a few ps. VASP, in r²SCAN at one k-point, with collinear spin from a ferromagnetic start, then relaxed each glass's atoms and volume at 0 K. So fast a quench leaves more disorder than a real glass has, and the composition may really crystallise or unmix.", "cell": "Number 1 of 6. One cell's values scatter about the glass's.", "atoms_in_the_cell": {"Fe": 23, "Mo": 77}, "structure": {"method": "A learned potential's quench, relaxed in r²SCAN by VASP.", "cubic_cell_side_angstrom": 11.463, "positions_angstrom": {"Fe": [[8.69, 10.03, 4.45], [9.39, 0.27, 6.12], [6.33, 11.16, 11.37], [6.49, 6.78, 3.04], [9.61, 8.14, 10.1], [3.6, 3.99, 6.62], [6.48, 4.65, 1.67], [6.91, 4.77, 4.47], [3.54, 9.91, 4.61], [3.05, 2.72, 4.59], [7.27, 0.55, 4.83], [11.31, 5.84, 3.2], [8.63, 9.85, 0.17], [10.18, 9.32, 6.13], [5.26, 11.32, 6.02], [3.78, 7.82, 6.11], [0.09, 11.32, 7.32], [3.86, 9.99, 7.29], [9.49, 1.3, 3.75], [9.67, 10.75, 2.57], [4.9, 3.65, 3.08], [0.89, 3.13, 3.07], [5.14, 7.36, 10.33]], "Mo": [[9.8, 4.25, 4.32], [2.39, 0.29, 6.15], [0.03, 1.95, 5.23], [7.32, 9.9, 6.54], [4.14, 1.6, 7.68], [7.14, 11.08, 2.45], [10.3, 7.29, 0.95], [1.71, 6.0, 7.37], [5.89, 4.93, 10.29], [2.82, 5.66, 10.71], [0.49, 4.07, 9.42], [4.64, 6.21, 1.31], [10.13, 3.25, 1.84], [2.03, 0.48, 3.56], [4.06, 7.78, 3.28], [7.3, 6.4, 8.89], [1.44, 9.1, 6.24], [5.79, 11.22, 8.72], [6.0, 8.78, 1.14], [8.65, 7.91, 7.43], [4.23, 5.44, 4.8], [8.44, 3.65, 8.78], [8.45, 5.4, 6.49], [7.12, 9.13, 9.83], [11.02, 6.77, 5.89], [10.74, 4.1, 6.92], [8.72, 5.45, 2.25], [11.02, 8.48, 3.61], [3.19, 1.97, 1.94], [1.85, 7.1, 4.46], [11.43, 8.69, 8.25], [5.62, 8.39, 7.91], [10.43, 2.43, 10.79], [1.97, 11.28, 0.28], [1.18, 8.96, 10.78], [8.19, 0.86, 9.96], [1.44, 1.48, 9.35], [0.5, 6.58, 10.17], [11.02, 9.74, 1.09], [6.26, 6.93, 5.85], [8.69, 7.15, 4.52], [3.38, 3.64, 9.19], [6.1, 4.08, 7.44], [7.24, 1.31, 7.4], [11.34, 10.89, 4.54], [7.46, 2.64, 3.14], [4.29, 9.89, 10.23], [6.16, 9.28, 4.2], [2.08, 10.62, 8.81], [8.49, 2.77, 5.86], [9.32, 5.2, 10.74], [5.94, 2.35, 9.72], [4.38, 5.99, 8.12], [3.91, 1.07, 10.7], [1.6, 2.89, 0.23], [5.93, 1.73, 1.23], [1.31, 4.59, 5.12], [1.54, 2.76, 7.14], [0.16, 0.91, 1.82], [10.2, 6.1, 8.43], [1.5, 7.17, 1.67], [5.6, 2.58, 5.42], [8.4, 8.51, 2.39], [7.77, 3.28, 0.17], [9.13, 10.47, 8.44], [1.78, 9.53, 2.67], [2.83, 7.97, 8.8], [4.35, 3.61, 0.35], [0.21, 4.97, 0.78], [10.9, 11.11, 10.18], [7.51, 6.88, 0.25], [4.25, 10.66, 1.81], [8.88, 0.93, 0.97], [2.64, 4.88, 2.47], [4.93, 0.83, 3.71], [3.36, 8.39, 0.47], [10.18, 1.8, 8.15]]}}, "density": {"method": "The volume that VASP's r²SCAN gave after the learned potential's quench.", "known_error": "Against 31 measured amorphous metals it was 3% high on average, and its root-mean-square error in a change was 9%.", "g_per_cm3": 9.56}}